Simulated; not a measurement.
{"material": "amorphous Fe₇₀B₂₀Co₁₀", "nominal_atomic_percent": {"B": 20.0, "Co": 10.0, "Fe": 70.0}, "how_its_cells_were_made": "The learned potential PET-OMat-S 1.0 cooled 4 melts of about 100 atoms (starting temperature 2500 to 2900 K) at 70 to 81 K/ps, with its pressure corrected to DFT's, to 45% of their starting temperature, and then to 300 K in a few ps. VASP, in r²SCAN at one k-point, with collinear spin from a ferromagnetic start, then relaxed each glass's atoms and volume at 0 K. So fast a quench leaves more disorder than a real glass has, and the composition may really crystallise or unmix.", "cell": "Number 1 of 4. One cell's values scatter about the glass's.", "atoms_in_the_cell": {"B": 20, "Co": 10, "Fe": 70}, "structure": {"method": "A learned potential's quench, relaxed in r²SCAN by VASP.", "cubic_cell_side_angstrom": 10.152, "positions_angstrom": {"B": [[6.09, 8.74, 3.99], [3.55, 6.32, 4.08], [4.82, 0.41, 0.39], [4.5, 4.02, 8.5], [7.53, 3.39, 1.36], [1.29, 6.85, 8.87], [7.89, 0.46, 6.05], [1.58, 2.82, 0.55], [3.25, 8.38, 2.02], [0.21, 5.17, 3.46], [8.17, 6.88, 1.35], [5.99, 1.21, 5.74], [4.53, 3.27, 2.32], [4.18, 1.63, 2.99], [9.13, 3.63, 8.83], [6.57, 9.24, 8.59], [6.99, 6.04, 8.24], [1.36, 2.12, 4.46], [9.55, 7.67, 6.34], [2.04, 1.17, 9.84]], "Co": [[2.23, 0.17, 8.05], [7.07, 4.75, 5.0], [6.69, 10.13, 0.19], [5.66, 2.51, 4.13], [1.15, 4.75, 1.74], [6.3, 6.23, 1.35], [5.26, 7.16, 5.15], [3.71, 8.81, 6.49], [9.57, 9.95, 3.04], [9.48, 7.23, 8.38]], "Fe": [[1.38, 1.91, 6.51], [3.22, 7.88, 8.65], [6.77, 3.9, 8.17], [0.63, 3.76, 7.43], [0.77, 4.78, 9.47], [5.22, 5.4, 6.97], [5.0, 8.22, 0.37], [8.4, 1.12, 1.48], [2.88, 5.49, 8.33], [2.94, 9.62, 0.41], [4.58, 0.13, 4.55], [5.53, 7.62, 7.79], [3.04, 3.92, 6.6], [1.81, 6.63, 2.99], [9.6, 1.17, 4.93], [9.71, 3.73, 5.13], [6.03, 1.81, 1.72], [7.64, 2.36, 9.68], [9.11, 8.85, 0.89], [8.04, 2.74, 3.3], [9.47, 7.36, 2.88], [0.21, 2.6, 2.89], [9.55, 3.33, 0.76], [3.05, 8.4, 4.14], [0.0, 6.69, 0.54], [3.84, 5.29, 2.23], [7.11, 0.5, 3.96], [6.72, 1.05, 7.75], [2.51, 3.06, 2.72], [3.24, 4.17, 0.24], [3.34, 2.28, 4.85], [8.73, 5.02, 7.25], [5.16, 5.9, 9.46], [7.52, 2.58, 5.67], [8.67, 4.99, 2.37], [10.04, 10.0, 6.98], [2.57, 6.8, 0.54], [1.89, 4.6, 4.54], [9.28, 6.13, 4.9], [7.41, 6.81, 6.33], [0.83, 5.95, 6.71], [5.25, 3.05, 6.56], [4.54, 4.6, 4.58], [8.04, 8.81, 7.34], [0.71, 0.85, 1.2], [4.87, 7.38, 2.77], [1.21, 8.68, 1.93], [7.18, 6.75, 3.63], [3.51, 1.82, 0.98], [2.37, 0.47, 3.04], [1.46, 8.16, 7.02], [6.25, 4.41, 2.75], [4.82, 9.83, 2.3], [8.69, 0.05, 9.15], [8.0, 5.18, 9.94], [8.31, 8.73, 4.83], [2.7, 2.67, 8.61], [2.05, 0.06, 5.41], [0.59, 8.44, 4.66], [6.09, 9.32, 6.12], [5.06, 2.04, 9.19], [0.89, 8.96, 9.46], [7.16, 8.76, 2.19], [3.15, 6.5, 6.08], [0.26, 1.82, 9.11], [7.41, 7.62, 9.63], [5.63, 3.87, 0.47], [4.64, 9.86, 8.62], [4.03, 1.05, 6.79], [8.94, 2.1, 7.34]]}}, "density": {"method": "The volume that VASP's r²SCAN gave after the learned potential's quench.", "known_error": "Against 31 measured amorphous metals it was 3% high on average, and its root-mean-square error in a change was 9%.", "g_per_cm3": 7.48}}